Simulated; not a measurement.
{"series": "recombinative desorption, as the reaction changes (crystal: Si; face: (001)-2×1; cover of the other sites: H; site: the two atoms of one dimer; top layers: with its top layer of Ge)", "what_changes": "the reaction", "about": "These values are gathered from the members' own records, and the series may have further members that aren't given here. A pair of members is compared in the methods that have both. The methods disagree on it if two put it in opposite orders, each by more than any stated margin, and it's otherwise too close to tell if one is within that margin. Signs are counted likewise. A percentage is null where the mean size is within the margin. Agreement between methods doesn't show that they're right.", "quantities": [{"quantity": "the largest rise on the whole way from the reactants to the products, any desorption included, in eV", "methods_and_checks": ["Plane-wave PAW DFT on slabs in the DFT code, with no zero-point terms. A learned potential proposed the structures, r²SCAN+rVV10 converged them, and any other method is a single point on those. This sort of step missed our check against measurements. Against 6 measured barriers to the desorption of H₂ from Si, Ge and diamond, and of HCl and HBr from Ge, with zero-point terms added and the lowest of our mechanisms for each, r²SCAN+rVV10 was off by 0.33 eV on average (15% of their mean size), and too high in 4. On the same structures the error was 0.34 eV (15%) in HSE06-D3(BJ), 0.43 eV (19%) in rev-vdW-DF2, 0.49 eV (21%) in RPBE. Of 8 differences over 0.3 eV between those cases, r²SCAN+rVV10 had the right sign in 8, and was off by 0.63 eV (39%) on average. Most of the references rest on desorption peaks with an assumed prefactor, and are uncertain by about 15%. The largest misses, on diamond, are each for one mechanism. RPBE has no dispersion term, so can put a state that dispersion binds, as it does a large adsorbed molecule, far too high. The methods' agreement is therefore also counted without it. A value “on a cluster” is a hybrid's on the slab, corrected to the named method on a cluster that is cut from it, and so isn't independent of that hybrid's."], "members": [{"member": "Cl* + H* → HCl(g), at the two atoms of one dimer (Ge–Cl and Ge–H)", "note": "No saddle was found.", "r²SCAN+rVV10": 2.2, "CCSD(T) on a cluster": 2.2, "HSE06-D3(BJ)": 2.18, "rev-vdW-DF2": 1.87, "RPBE": 1.54, "ωB97M-V": 2.29}, {"member": "H* + H* → H₂(g), at the two atoms of one dimer (Ge–H and Ge–H)", "r²SCAN+rVV10": 2.28, "CCSD(T) on a cluster": 2.55, "HSE06-D3(BJ)": 2.31, "rev-vdW-DF2": 2.05, "RPBE": 2.09, "ωB97M-V": 2.61}], "agreement": {"margin": 0.03, "all methods but CCSD(T) on a cluster and RPBE": {"on_each_member's_sign": {"agree": 2, "disagree": 0}, "on_each_pair's_order": {"agree": 1, "disagree": 0}}, "all methods": {"on_each_member's_sign": {"agree": 2, "disagree": 0}, "on_each_pair's_order": {"agree": 1, "disagree": 0}}, "HSE06-D3(BJ) against r²SCAN+rVV10": {"on_each_member's_sign": {"agree": 2, "disagree": 0}, "on_each_pair's_order": {"agree": 1, "disagree": 0}, "mean_difference": 0.005, "mean_absolute_difference_as_percent_of_the_mean_size": 1.1, "mean_absolute_difference_in_changes_between_members_as_percent_of_their_mean_size": 62.5}, "rev-vdW-DF2 against r²SCAN+rVV10": {"on_each_member's_sign": {"agree": 2, "disagree": 0}, "on_each_pair's_order": {"agree": 1, "disagree": 0}, "mean_difference": -0.28, "mean_absolute_difference_as_percent_of_the_mean_size": 12.5, "mean_absolute_difference_in_changes_between_members_as_percent_of_their_mean_size": 125.0}, "ωB97M-V against r²SCAN+rVV10": {"on_each_member's_sign": {"agree": 2, "disagree": 0}, "on_each_pair's_order": {"agree": 1, "disagree": 0}, "mean_difference": 0.21, "mean_absolute_difference_as_percent_of_the_mean_size": 9.4, "mean_absolute_difference_in_changes_between_members_as_percent_of_their_mean_size": 300.0}, "CCSD(T) on a cluster against r²SCAN+rVV10": {"on_each_member's_sign": {"agree": 2, "disagree": 0}, "on_each_pair's_order": {"agree": 1, "disagree": 0}, "mean_difference": 0.135, "mean_absolute_difference_as_percent_of_the_mean_size": 6.0, "mean_absolute_difference_in_changes_between_members_as_percent_of_their_mean_size": 337.5}, "RPBE against r²SCAN+rVV10": {"on_each_member's_sign": {"agree": 2, "disagree": 0}, "on_each_pair's_order": {"agree": 1, "disagree": 0}, "mean_difference": -0.425, "mean_absolute_difference_as_percent_of_the_mean_size": 19.0, "mean_absolute_difference_in_changes_between_members_as_percent_of_their_mean_size": 587.5}}}, {"quantity": "the reaction energy, in eV", "methods_and_checks": ["Plane-wave PAW DFT on slabs in the DFT code, with no zero-point terms. A learned potential proposed the structures, r²SCAN+rVV10 converged them, and any other method is a single point on those. This sort of step missed our check against measurements. Against 6 measured barriers to the desorption of H₂ from Si, Ge and diamond, and of HCl and HBr from Ge, with zero-point terms added and the lowest of our mechanisms for each, r²SCAN+rVV10 was off by 0.33 eV on average (15% of their mean size), and too high in 4. On the same structures the error was 0.34 eV (15%) in HSE06-D3(BJ), 0.43 eV (19%) in rev-vdW-DF2, 0.49 eV (21%) in RPBE. Of 8 differences over 0.3 eV between those cases, r²SCAN+rVV10 had the right sign in 8, and was off by 0.63 eV (39%) on average. Most of the references rest on desorption peaks with an assumed prefactor, and are uncertain by about 15%. The largest misses, on diamond, are each for one mechanism. RPBE has no dispersion term, so can put a state that dispersion binds, as it does a large adsorbed molecule, far too high. The methods' agreement is therefore also counted without it. A value “on a cluster” is a hybrid's on the slab, corrected to the named method on a cluster that is cut from it, and so isn't independent of that hybrid's."], "members": [{"member": "Cl* + H* → HCl(g), at the two atoms of one dimer (Ge–Cl and Ge–H)", "r²SCAN+rVV10": 2.2, "CCSD(T) on a cluster": 2.2, "HSE06-D3(BJ)": 2.18, "rev-vdW-DF2": 1.87, "RPBE": 1.54, "ωB97M-V": 2.29}, {"member": "H* + H* → H₂(g), at the two atoms of one dimer (Ge–H and Ge–H)", "r²SCAN+rVV10": 1.53, "CCSD(T) on a cluster": 1.6, "HSE06-D3(BJ)": 1.53, "rev-vdW-DF2": 1.15, "RPBE": 1.01, "ωB97M-V": 1.68}], "agreement": {"margin": 0.03, "all methods but CCSD(T) on a cluster and RPBE": {"on_each_member's_sign": {"agree": 2, "disagree": 0}, "on_each_pair's_order": {"agree": 1, "disagree": 0}}, "all methods": {"on_each_member's_sign": {"agree": 2, "disagree": 0}, "on_each_pair's_order": {"agree": 1, "disagree": 0}}, "HSE06-D3(BJ) against r²SCAN+rVV10": {"on_each_member's_sign": {"agree": 2, "disagree": 0}, "on_each_pair's_order": {"agree": 1, "disagree": 0}, "mean_difference": -0.01, "mean_absolute_difference_as_percent_of_the_mean_size": 0.5, "mean_absolute_difference_in_changes_between_members_as_percent_of_their_mean_size": 3.0}, "rev-vdW-DF2 against r²SCAN+rVV10": {"on_each_member's_sign": {"agree": 2, "disagree": 0}, "on_each_pair's_order": {"agree": 1, "disagree": 0}, "mean_difference": -0.355, "mean_absolute_difference_as_percent_of_the_mean_size": 19.0, "mean_absolute_difference_in_changes_between_members_as_percent_of_their_mean_size": 7.5}, "ωB97M-V against r²SCAN+rVV10": {"on_each_member's_sign": {"agree": 2, "disagree": 0}, "on_each_pair's_order": {"agree": 1, "disagree": 0}, "mean_difference": 0.12, "mean_absolute_difference_as_percent_of_the_mean_size": 6.4, "mean_absolute_difference_in_changes_between_members_as_percent_of_their_mean_size": 9.0}, "CCSD(T) on a cluster against r²SCAN+rVV10": {"on_each_member's_sign": {"agree": 2, "disagree": 0}, "on_each_pair's_order": {"agree": 1, "disagree": 0}, "mean_difference": 0.035, "mean_absolute_difference_as_percent_of_the_mean_size": 1.9, "mean_absolute_difference_in_changes_between_members_as_percent_of_their_mean_size": 10.4}, "RPBE against r²SCAN+rVV10": {"on_each_member's_sign": {"agree": 2, "disagree": 0}, "on_each_pair's_order": {"agree": 1, "disagree": 0}, "mean_difference": -0.59, "mean_absolute_difference_as_percent_of_the_mean_size": 31.6, "mean_absolute_difference_in_changes_between_members_as_percent_of_their_mean_size": 20.9}}}]}